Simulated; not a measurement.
{"formula": "CrP3O9", "space_group": "P-6c2", "property": "refractive index and optical absorption", "method": {"name": "r²SCAN+U by independent particles, moved to HSE06's gap, without excitons, local fields, phonons or spin–orbit coupling", "program": "dft", "known_error": "We have no test on magnets, and in our tests on 54 other crystals with direct gaps over 1.2 eV, it missed the refractive index measured below the gap by 3% on average."}, "notes": ["In a magnet one shift for all transitions is crude, and those within an ion's own shell, which colour many such crystals, are missing.", "The onsets share the error of HSE06's gap. In our tests on 44 magnetic insulators of 3d metals, HSE06 missed the measured gap, mostly an edge of absorption, by 0.7 eV on average, and was usually too wide.", "The remaining notes are on the crystal's structure and ground state.", "In our tests on oxides, the gap in r²SCAN with a U missed measured ones by 0.5 eV on average, and was about as often too wide as too narrow.", "r²SCAN+U can choose the wrong magnetic order, or give one to a crystal that really has none."], "caution": "Some of these results are doubtful; see the notes after them.", "structure": {"cell": {"a": 6.527, "c": 9.551}, "sites": [["Cr", "2a", 0, 0, 0], ["P", "6k", 0.1097, 0.3793, 0.25], ["O", "6k", 0.0902, 0.6118, 0.25], ["O", "12l", 0.0046, 0.2512, 0.1168]], "relaxed_in": "r²SCAN+U (U = 1 eV on Cr)", "starting_structure": "a calculated one from the Materials Project"}, "values": {"refractive_index_at_long_wavelengths": 1.58, "electronic_permittivity": 2.51, "refractive_index_at_589_nm": 1.6, "refractive_index_at_589_nm_by_polarisation": {"across c": 1.58, "along c": 1.63}, "birefringence_at_long_wavelengths": 0.046, "birefringence_at_589_nm": 0.05, "abbe_number": 60, "onset_of_direct_absorption_at_1_per_μm_eV": 5.56, "onset_above_band_gap_eV": 0.05, "onset_of_direct_absorption_at_10_per_μm_eV": 5.6, "direct_absorption_at_589_nm_per_μm": 0, "efficiency_of_an_ideal_solar_cell_0.5_μm_thick_by_direct_absorption_percent": 0.0}, "ground_state": {"method": "r²SCAN+U", "program": "dft", "energy_above_hull_meV_per_atom": 19, "magnetic_order": "antiferromagnetic"}, "notes_on_the_results": {"notes": ["Every transition is moved up by 1.63 eV, which makes the least direct gap 5.56 eV, as in HSE06. The band gap in HSE06 is 5.50 eV, and without phonons nothing is absorbed between the two.", "The transition across r²SCAN+U's least direct gap is weak: its Kane energy 2|p|²/m is 0.05 eV, as a mean over polarisations (0.03 across c and 0.08 along c). Several states lie at each end, and the Kane energy is summed over those at one end. The first transition at that point whose mean Kane energy is 1 eV or more lies 2.14 eV higher. But absorption is strong just above that gap, so the transition across the least direct gap doesn't describe the edge.", "Up to 13 eV, the mean ε₂, smoothed by 0.1 eV, has 5 peaks, of which the lowest in energy and the most prominent are 0.87 at 6.5 eV, 1.5 at 7.7 eV, 1.3 at 9.1 eV and 2.2 at 11.1 eV.", "The order of its spins splits polarisations that the given structure makes alike, so the spread of the onsets is unsure, and the birefringence may owe something to that order.", "The remaining notes are on the crystal's structure and ground state.", "The crystal lies 19 meV per atom above another structure of this formula, a measured one (COD 2106239) in space group P2_1/c."]}, "run_times": {"this_property": ["HSE06 single point with band energies (52 atoms, 12 k-points, bands at 10 k-points, spin-polarised): 2.6 min on 32 vCPUs (AMD EPYC).", "r²SCAN+U single point with independent-particle optics (52 atoms, 72 k-points, 338 bands, k·p interpolation between the k-points, spin-polarised): 5.3 min on 16 vCPUs (AMD EPYC).", "r²SCAN+U single point with independent-particle optics (52 atoms, 72 k-points, 1 k-point for the optics, 108 empty bands, spin-polarised): 2.7 min on 16 vCPUs (AMD EPYC).", "Together these used 3.5 vCPU-hours."]}}